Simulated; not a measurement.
{"formula": "CrTe2", "space_group": "P-3m1", "property": "sound speeds, the Debye temperature, and rough estimates of the thermal conductivity", "method": {"name": "Christoffel's equation for sound, starting from the crystal as relaxed in LDA", "program": "dft", "run_in": "LDA", "by_quantity": ["Debye temperature, longitudinal speed of sound, transverse speed of sound: LDA, from the elastic constants"], "in_general": "The elastic constants, from strained cells in the ground state's own method, give the speeds and the Debye temperature. Cahill's model gives the conductivity of a glass, and Slack's formula a rough one for the crystal, with no scattering calculated and the anharmonicity guessed from Poisson's ratio. In our test on 51 measured crystals, with r²SCAN's elastic constants, Slack's was typically off by a factor of 2.6, either way. The ground state's own program gives the stresses. Our own scripts fit the elastic constants to them, and apply the published formulas.", "caveats": ["LDA has no long-range dispersion forces, so any speed that rests on contacts between neutral layers, chains or molecules is unsure.", "The ground state's runs didn't search the filling of the open d or f shell, so a state of lower energy, perhaps with a gap, may have been missed."]}, "notes": ["LDA has no long-range dispersion forces, so any speed that rests on contacts between neutral layers, chains or molecules is unsure."], "structure": {"cell": {"a": 3.704, "c": 5.901}, "sites": [["Cr", "1a", 0, 0, 0], ["Te", "2d", "1/3", "2/3", 0.2585]], "relaxed_in": "LDA", "starting_structure": "a calculated one from the Materials Project"}, "values": {"longitudinal_sound_speed_of_a_polycrystal_in_km/s": 3.39, "shear_sound_speed_of_a_polycrystal_in_km/s": 1.87, "Debye_mean_of_the_sound_speeds_in_km/s": 2.06, "highest_sound_speed_in_any_direction_in_km/s": 3.77, "lowest_sound_speed_in_any_direction_in_km/s": 1.56, "acoustic_impedance_of_a_polycrystal_in_MRayl": 24.6, "Debye_temperature_from_the_elastic_constants_in_K": 214, "least_lattice_thermal_conductivity_at_300_K_by_Cahill's_model_in_W/(m_K)": 0.47, "lattice_thermal_conductivity_at_300_K_by_Slack's_formula_in_W/(m_K)": null}, "notes_on_the_results": {"notes": ["Sound, from the elastic constants by the DFT code's LDA: in a polycrystal 3.39 km/s lengthwise and 1.87 in shear, from a bulk modulus of 49.4 GPa, a shear modulus of 25.5 GPa and a density of 7.27 g/cm³. Its acoustic impedance is 24.6 MRayl.", "The three waves' speeds in km/s are 3.64, 2.30 and 1.56 along a; 3.08, 1.81 and 1.81 along c. Over all directions they range from 1.56 to 3.77.", "Debye temperature: 214 K, from a mean speed of 2.06 km/s, which is over the single crystal's directions and weights the slowest waves most.", "Cahill's model gives 0.47 W/(m K) at 300 K for the conductivity that its lattice would have as a glass, which is roughly the least that it could have.", "In LDA it is a metal, whose electrons carry and scatter heat, so Slack's estimate is left out."]}, "run_times": {"this_calculation": ["LDA relaxation in a fixed cell for the elastic constants, 5 runs (3 atoms, 5,200 k-points, spin-polarised): from 9 s (1 step) to 2.4 min (5 steps) on 16 vCPUs (AMD EPYC), summing to 6.8 min."]}}